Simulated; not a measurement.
{"fragment": "Ti(HCl)(NH2)Cl", "formula": "TiH3NCl2", "face": "TiN(100)", "about": "Part of a network of reactions for the thermal atomic layer deposition of TiN on itself. The slab was cut from the crystal at rev-vdW-DF2's lattice (a = 4.230 Å), and is 6.4 Å thick, with its lowest 50% of atoms held and N and Ti outermost. In rev-vdW-DF2 it had the lowest surface energy of 6 endings with the film's own formula, of 6 low-index faces that aren't polar, each in its smallest cell. In rev-vdW-DF2's tests of this slab with Cl, CO and an adatom, a finer k-mesh than the energies' moved an energy of adsorption by up to 0.03 eV (1.4%), a wider cell (where the site was the same) by 0.010 eV (0.5%), and more held layers by 0.12 eV (6.2%), where the percentages are of those energies' mean size. Its low work function can bring the program's warning of density in the vacuum, but 7.5 Å more vacuum moved the energies of NH₃, NH₂ and Br by under 0.001 eV (0.1% of their binding). Vibrations are taken on a rigid slab, so by the reduced mass the stretch of a bond to one of its N, other than H's, can be a quarter or more too low.", "method": "Plane-wave PAW DFT. rev-vdW-DF2 made the structures and vibrations, from starts that learned potentials proposed, and r²SCAN+rVV10, optB88-vdW and RPBE are single points on those structures. optB88-vdW is close kin to rev-vdW-DF2, so their agreement shows little, and RPBE has no dispersion, so it binds large fragments too weakly. A star marks what is adsorbed. Each fragment is alone in its cell on a clean face, where a film that grows is crowded and rough. Energies are electronic, with no zero-point energy unless they say so. The slab is Ti48N48, with its lowest 48 atoms held, in a cell of 1.07 nm² by 25 Å, with a dipole correction. Its k-mesh is 2×2 shifted for structures and 3×3 for energies, which are extrapolated from a Gaussian smearing of 0.2 eV. Each energy had a search for lower electronic states. rev-vdW-DF2's also tested for a magnet, and the other methods have spin only where it found one. Free molecules and solids were relaxed in rev-vdW-DF2 too, in cells and meshes of their own, and each method has one cutoff for them and the slab. Atoms count as bonded within 1.22 times the sum of their covalent radii plus 0.1 Å, and hollows of different stacking aren't told apart. Wavenumbers are with the slab held still, so by the reduced mass the stretch of a bond to one of its atoms is too low, by up to about half where that atom is much the lighter.", "search": "The learned potential PET-MAD relaxed 112 starts, which were made by docking it at random sites. It then tried 64 changes to the lowest. Another learned potential relaxed 144 more starts. DFT relaxed 2 of the proposed structures.", "known_errors": ["Against 9 binding energies of H, O and small molecules on Ru, Rh and Ir, derived from measurements, the mean absolute error was 0.33 eV (29% of the mean size) in rev-vdW-DF2, 0.49 (43%) in r²SCAN+rVV10, 0.33 (29%) in optB88-vdW and 0.29 (25%) in RPBE. In rev-vdW-DF2, all of them were too strong. RPBE's error is mostly that of NH₃ and two alkanes, which it binds too weakly or not at all. In rev-vdW-DF2, 7 differences between them of over 0.2 eV (0.61 on average) were 25% off, and 100% had the right sign. So rev-vdW-DF2 missed our pass mark (0.2 eV and 25%, with differences under 50% off and 85% right in sign). Trends between faces are barely tested. No measured case had a halogen, a precursor or a large ligand, or was on Mo or a compound.", "In all 26 whole reactions that were checked against tabulated enthalpies (of metal halides, carbonyls and RuO₄), all four methods put the way from the gaseous precursor to the film too far uphill, by a mean 1.6 to 1.9 eV a molecule (47% to 57% of the mean size). Their spread doesn't show this error, and how it's shared among the steps is unknown.", "A random 75 early fragments were searched again, about three times as hard and from another seed. In rev-vdW-DF2 that found a state over 0.1 eV lower (3% of a mean formation energy) in 6 of them, by at most 0.8 eV. The larger ones among them had had about 50 to 65 starts on PET-MAD, where later ones have 112."], "first_starts_that_became_something_else_on_PET-MAD": {"Ti(NH2)Cl2* + H*": 79, "Ti(NH3)Cl2*": 6, "TiH(NH2)Cl2*": 2, "Ti(NH2)Cl* + HCl*": 1}, "formation_energy_eV": {"reaction": "Ti(solid) + 2 HCl(g) + NH3(g) → Ti(HCl)(NH2)Cl* + H2(g)", "rev-vdW-DF2": -3.15, "r²SCAN+rVV10": -3.54, "optB88-vdW": -3.42, "RPBE": -1.86, "range": "1.68 eV, 56% of their mean size (0.39 eV without RPBE)", "signs": "agree"}, "in_rev-vdW-DF2": {"bonded": "Ti to 1 N and 4 Ti; Cl to 1 Ti; N to 1 Ti", "bonds_to_the_slab_Å": {"Ti1–N(s)": [1.9], "Ti1–Ti(s)": [2.88, 2.9, 3.0, 3.06], "Cl4–Ti(s)": [2.66], "N5–Ti(s)": [2.19]}, "own_bonds_Å": {"Ti1–Cl2": 2.86, "Cl2–H3": 1.32, "Ti1–Cl4": 2.4, "Ti1–N5": 2.03, "N5–H6": 1.03, "N5–H7": 1.02}, "bader_charge_e": -0.07, "bader_charges_e": {"Ti1": 1.26, "Cl2": -0.37, "H3": 0.33, "Cl4": -0.71, "N5": -1.27, "H6": 0.34, "H7": 0.34}, "work_function_eV": {"clean": 3.17, "with_it": 3.3}, "d_band_centre_of_the_bonded_atoms_when_clean_eV": 0.79, "largest_move_of_a_slab_atom_Å": 0.15, "wavenumbers_cm-1": "20 56 73 87 105 141 146 167 272 304 334 358 389 453 535 574 628 1452 2468 3343 3433", "structure_Å": "Ti1 0.00 0.00 1.91; Cl2 1.34 0.32 4.41; H3 0.81 1.48 4.05; Cl4 -0.64 2.21 2.58; N5 0.25 -2.00 2.16; H6 1.12 -2.31 2.61; H7 -0.53 -2.53 2.56; Ti(s) 2.03 0.45 -0.08; Ti(s) -2.29 -0.42 -0.09; Ti(s) 0.30 -2.14 -0.03; Ti(s) -0.57 2.17 -0.07; N(s) -0.13 0.02 0.02"}, "run_times": ["a search for a fragment's poses with the learned potential PET-MAD (103 atoms): 459 s on 16 vCPUs (Intel Xeon).", "relaxations with a learned potential, and not DFT (103 atoms): 23 s on one shared H100.", "rev-vdW-DF2 relaxation of a slab, 3 runs (96 to 103 atoms): 72 to 265 s each on 16 vCPUs (AMD EPYC, Intel Xeon).", "rev-vdW-DF2 single point on a slab, with a search for lower electronic states, 3 runs (96 to 103 atoms): 53 to 796 s each on 16 vCPUs (AMD EPYC, Intel Xeon).", "r²SCAN+rVV10 single point on a slab, with a search for lower electronic states, 2 runs (96 to 103 atoms): 141 to 490 s each on 16 vCPUs (AMD EPYC, Intel Xeon).", "optB88-vdW single point on a slab, with a search for lower electronic states, 2 runs (96 to 103 atoms): 53 to 61 s each on 16 vCPUs (AMD EPYC).", "RPBE single point on a slab, with a search for lower electronic states, 2 runs (96 to 103 atoms): 44 to 125 s each on 16 vCPUs (AMD EPYC, Intel Xeon).", "rev-vdW-DF2 force constants of an adsorbate by finite differences in the DFT code, 2 runs (103 atoms): 274 to 725 s each on 16 vCPUs (AMD EPYC, Intel Xeon)."]}